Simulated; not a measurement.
{"formula": "ScRhAl5", "space_group": "P4/mmm", "property": "plasma frequency and Fermi velocity", "method": {"name": "r²SCAN", "program": "The DFT code and BoltzTraP2 26.3.1", "known_error": "In our tests on 28 metals, its plasma frequencies missed the measured ones by 13% in the median and were mostly too high, most of all in the magnets Fe and FeSn, at 1.7 and 2.6 times the measured."}, "notes": ["BoltzTraP2 interpolated the bands from 168 irreducible k-points. The sums over the Fermi surface are at 300 K, without spin–orbit coupling. The plasma frequency is Drude's, unscreened. All electrons are taken to have one mean free path λ, which isn't calculated. Correlations that make electrons heavier are left out."], "values": {"plasma_frequency_eV": 4.97, "rms_fermi_velocity_1e5_m_per_s": 7.3, "resistivity_times_mean_free_path_1e-16_ohm_m2": 15.1, "lowest_plasma_frequency_eV": 4.1, "highest_plasma_frequency_eV": 5.36, "resistivity_times_mean_free_path_along_best_axis_1e-16_ohm_m2": 13.3, "resistivity_times_mean_free_path_along_worst_axis_1e-16_ohm_m2": 20.8}, "structure": {"cell": {"a": 4.194, "c": 6.712}, "sites": [["Sc", "1a", 0, 0, 0], ["Rh", "1b", 0, 0, 0.5], ["Al", "1c", 0.5, 0.5, 0], ["Al", "4i", 0, 0.5, 0.2973]], "relaxed_in": "r²SCAN", "starting_structure": "a calculated one from the Open Quantum Materials Database"}, "ground_state": {"method": "r²SCAN", "program": "dft", "energy_above_hull_meV_per_atom": 0, "magnetic_order": "none"}, "notes_on_the_results": {"notes": ["The plasma frequency is 5.36 eV in the ab plane and 4.10 along c, with a root mean square of 4.97. On their own k-mesh, these sums have 0.30 states per eV and atom at the Fermi level.", "The resistivity times λ is 13.3 × 10⁻¹⁶ Ω m² in the ab plane and 20.8 along c, with a harmonic mean of 15.1."]}, "run_times": {"this_property": ["r²SCAN single point with band energies, 2 runs (7 atoms, 384 k-points): 9 s (bands at 75 k-points) and 11 s (bands at 168 k-points) on 4 vCPUs (AMD EPYC).", "r²SCAN single point with band energies (7 atoms, 384 k-points, bands at 320 k-points): 10 s on 16 vCPUs (AMD EPYC).", "BoltzTraP2, band interpolation and Boltzmann transport, 2 runs (7 atoms, 4 bands): 8 s (168 irreducible k-points) and 10 s (75 irreducible k-points) on 4 vCPUs (AMD EPYC).", "Together these used 5.2 vCPU-minutes."]}}